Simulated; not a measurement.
{"formula": "Ag2CdGeS4", "space_group": "I-42m", "property": "surface energy and band edges", "of": {"face": "(1 0 1)", "termination": "half a plane of Cd, with S at 0.81 Å beneath it as cut"}, "method": {"name": "r²SCAN on a slab, with HSE06 for the band edges that are marked so", "program": "dft", "known_error": "In our tests on ten faces, ionisation energies were on average 0.4 eV off in HSE06 and 0.8 in r²SCAN, and up to 1.1 and 1.7 too low (MgO), and seven faces' affinities 0.3 and 0.4 eV off on average, and up to 0.9 and 1.2; the surface energy is untested."}, "notes": ["The cut leaves half of one plane on each side, and a face that ends in a whole plane can have very different values.", "The cut breaks 5.5 Ag–S (2.54 Å) and 5.5 Cd–S (2.57 Å) bonds per nm², for the two new faces together.", "The slab is bare and stoichiometric. A learned potential (PET-OMat) chose its cut and starting positions, from which r²SCAN relaxed it, with its middle held. A reconstruction may have been missed.", "The remaining notes are on the crystal's structure and ground state.", "r²SCAN puts Cu's and Ag's filled d levels too high, so such a compound's gap is typically 0.6 to 1.1 eV too narrow, and can close."], "caution": "Some of these results are doubtful; see the notes after them.", "structure": {"cell": {"a": 5.607, "c": 11.712}, "sites": [["Ag", "4d", 0, 0.5, 0.25], ["Cd", "2a", 0, 0, 0], ["Ge", "2b", 0, 0, 0.5], ["S", "8i", 0.2248, 0.2248, 0.3848]], "relaxed_in": "r²SCAN", "starting_structure": "a calculated one from the Alexandria database", "slab": {"atoms": 64, "thickness_A": 20.2, "surface_cell": {"a": 5.61, "b": 12.98, "gamma": 90.0}}}, "values": {"surface_energy_J_per_m2": 0.52, "ionisation_energy_eV": 5.67, "electron_affinity_eV": 4.72, "ionisation_energy_hse06_eV": 6.13, "electron_affinity_hse06_eV": 4.49, "gap_at_face_eV": 0.96, "tensile_surface_stress_averaged_over_directions_N_per_m": -0.2, "outer_atoms_move_out_from_slab_middle_A": {"Cd": -1.29}}, "ground_state": {"method": "r²SCAN", "program": "dft", "energy_above_hull_meV_per_atom": 15, "magnetic_order": "none"}, "notes_on_the_results": {"notes": ["Relaxing moves Cd atoms by up to 1.3 Å, so the values are of a face that has rearranged, and may no longer end as it was cut.", "Another cut of this face gives 0.46 J/m², as the mean of its two sides.", "The remaining notes are on the crystal's structure and ground state.", "The crystal lies 15 meV per atom above another structure of this formula, one from the Materials Project in space group Pna2_1."]}, "run_times": {"this_property": ["The learned potential PET-OMat, first guess at the structure, which DFT may not use (8 atoms): 11 s on 4 vCPUs (AMD EPYC).", "The learned potential PET-OMat, screening and relaxations of candidate slabs, 3 runs (at most 128 atoms): from 86 s (1 face) to 6.5 min (13 faces) on 16 vCPUs (AMD EPYC), summing to 9.7 min.", "r²SCAN relaxation in a fixed cell, 8 runs (cell with vacuum): from 18 s (24 atoms, 16 k-points, 5 steps) to 2.1 min (64 atoms, 12 k-points, 7 steps) on 16 vCPUs (AMD EPYC), summing to 8.3 min.", "r²SCAN single point, 6 runs: from 20 s (8 atoms, 150 k-points) to 51 s (24 atoms, 25 k-points, cell with vacuum) on 4 vCPUs (AMD EPYC), summing to 3.6 min.", "r²SCAN single point, 18 runs: from 13 s (32 atoms, 6 k-points, cell with vacuum) to 6.3 min (96 atoms, 30 k-points, cell with vacuum) on 16 vCPUs, summing to 22 min.", "r²SCAN single point with band energies, 4 runs (cell with vacuum): from 34 s (32 atoms, 25 k-points, bands at 28 k-points) to 2.0 min (64 atoms, 12 k-points, bands at 17 k-points) on 16 vCPUs (AMD EPYC), summing to 5.9 min.", "r²SCAN single point with band energies, 2 runs (8 atoms, bands at 1 k-point): 10 s (75 k-points) and 11 s (5×5×5 k-mesh) on 4 vCPUs (AMD EPYC).", "HSE06 single point with band energies (8 atoms, 75 k-points, bands at 2 k-points): 18 s on 16 vCPUs (AMD EPYC).", "HSE06 single point, 4 runs (cell with vacuum): from 45 s (24 atoms, 9 k-points) to 3.5 min (48 atoms, 6 k-points) on 16 vCPUs (AMD EPYC), summing to 8.8 min.", "Together these used 15 vCPU-hours.", "These runs were for 5 cuts of its faces together."]}}